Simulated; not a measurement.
{"formula": "Si", "space_group": "Fd-3m", "property": "an insulator's gap by self-consistent GW, the same whatever the starting functional", "method": {"name": "QSGW, starting from the crystal as relaxed in r²SCAN", "program": "VASP 6.6.1; our DFT code", "as_run": ["QSGW, by VASP on top of our DFT code's G₀W₀, on the structure that r²SCAN relaxed in our DFT code, without spin–orbit coupling or phonons. Starting from HSE06, the levels and orbitals are iterated in both G and the screening."], "by_quantity": ["band gap, least direct gap: QSGW"], "in_general": "Quasiparticle self-consistent GW iterates the levels and orbitals until they reproduce themselves, so it doesn't depend on the starting functional. Its screening lacks the attraction between electrons and holes and is too weak, so its gaps were 0.55 eV wider than measured ones on average over 154 crystals (Großmann and colleagues, 2025). Spin–orbit coupling and phonons, which both narrow gaps, are left out. Our DFT code calculates the first step and VASP the further cycles. Our own scripts extrapolate the first step in plane waves and k-points, add the cycles' change, corrected for their coarse mesh, and interpolate onto denser bands."}, "notes": ["QSGW, by VASP on top of our DFT code's G₀W₀, on the structure that r²SCAN relaxed in our DFT code, without spin–orbit coupling or phonons. Starting from HSE06, the levels and orbitals are iterated in both G and the screening."], "values": {"band_gap_by_QSGW_in_eV": 1.45, "least_direct_gap_by_QSGW_in_eV": 3.59}, "structure": {"origin_choice": 2, "cell": {"a": 5.444}, "sites": [["Si", "8a", 0.125, 0.125, 0.125]], "relaxed_in": "r²SCAN", "starting_structure": "a measured one from the Crystallography Open Database"}, "notes_on_the_results": {"notes": ["Band gap by QSGW: 1.45 eV, indirect, from Γ to a point near k = (0.86, 0, 0). The least direct gap is 3.59 eV, at Γ. Here k is in the reciprocal axes of the conventional cell.", "Between the two edge states HSE06 gives a gap of 1.14 eV, one step of GW from it gives 1.45 and QSGW gives 1.45."], "on_the_method": {"caveats": ["The numerical error is about ±0.08 eV, its largest part from the first step's extrapolations."], "uncertainty_of_the_calculation": {"band gap": "0.08 eV"}}}, "run_times": {"this_calculation": ["Our DFT code, G₀W₀@HSE06 quasiparticle energies with their ground state, 2 runs (2 atoms, 96 bands, 100 eV screening cutoff): 15 s (128 k-points) and 75 s (8×8×8 k-mesh) on 4 vCPUs (Intel Xeon).", "Our DFT code, G₀W₀@r²SCAN quasiparticle energies with their ground state, 4 runs (2 atoms, 2×2×2 k-mesh): from 1 s (96 bands, 100 eV screening cutoff) to 62 s (1,350 bands, 600 eV screening cutoff) on 4 vCPUs (Intel Xeon), summing to 97 s.", "Our DFT code, r²SCAN single point with band energies (2 atoms, 8×8×8 k-mesh, bands at 24 k-points): 1 s on 4 vCPUs (Intel Xeon)."]}}